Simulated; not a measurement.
{"formula": "La2ZnMnO6", "space_group": "C2/m", "property": "Bader charges", "method": {"name": "r²SCAN+U (U = 1.7 eV on Mn), with Bader's analysis of the density", "program": "our DFT code", "known_error": "In our tests on over 100 crystals, our DFT code's and VASP's mean charges of an element differed by 0.01 e in the median, and by about 0.3 e at most, in perchlorates, where our DFT code's match a calculation with all the electrons."}, "notes": ["A Bader charge is not an oxidation state: in a salt it's usually smaller, and in an alloy it also counts how the atoms share the space.", "Our own script averages the atoms' charges, and gives any maximum of the density on a bond between two like atoms of a non-metal or metalloid to those atoms.", "The remaining notes are on the crystal's structure and ground state.", "In our tests on oxides, the gap in r²SCAN with a U missed measured ones by 0.5 eV on average, and was about as often too wide as too narrow.", "r²SCAN+U can choose the wrong magnetic order, or give one to a crystal that really has none."], "values": {"mean_charges_e": {"La": 2.16, "Zn": 1.39, "Mn": 1.98, "O": -1.28}, "mean_basin_volumes_Å3": {"La": 17.4, "Zn": 7.9, "Mn": 6.5, "O": 11.5}}, "structure": {"cell": {"a": 9.515, "b": 5.475, "c": 5.561, "beta": 125.34}, "sites": [["La", "4i", 0.2497, 0, 0.7436], ["Zn", "2a", 0, 0, 0], ["Mn", "2d", 0, 0.5, 0.5], ["O", "4i", 0.2608, 0, 0.185], ["O", "8j", 0.0417, 0.2579, 0.3035]], "relaxed_in": "r²SCAN+U (U = 1.7 eV on Mn)", "starting_structure": "a calculated one from the Alexandria database"}, "ground_state": {"method": "r²SCAN+U", "program": "our DFT code", "energy_above_hull_meV_per_atom": 0, "magnetic_order": "antiferromagnetic"}, "run_times": {"this_property": ["Our DFT code, r²SCAN+U single point with Bader charges (20 atoms, 192 k-points, spin-polarised): 71 s on 16 vCPUs (AMD EPYC)."]}}